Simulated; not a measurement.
{"step": "Ru(C6H6)(chd)* → Ru(cyclo[CCHCHCHCHCH])(chd)* + H*", "abbreviations": {"chd": "1,3-cyclohexadiene, C6H8", "C6H6": "benzene, C6H6"}, "face": "CsCl-type RuSi(110)", "about": "Part of a network of reactions for the thermal atomic layer deposition of RuSi on itself. The slab was cut from the crystal at rev-vdW-DF2's lattice (a = 2.931 Å), and is 6.3 Å thick, with its lowest 50% of atoms held and Ru and Si outermost. In rev-vdW-DF2 it had the lowest surface energy of 8 endings of 5 low-index faces that aren't polar, each in its smallest cell, at chemical potentials midway between those of the film's equilibria with its two neighbouring solids. In rev-vdW-DF2's tests of this slab with Cl, CO and an adatom, a finer k-mesh than the energies' moved an energy of adsorption by up to 0.03 eV (1.5%), a wider cell (where the site was the same) by 0.02 eV (1.1%), and more held layers by 0.04 eV (2.2%), where the percentages are of those energies' mean size. The film is taken to be this form of the crystal, though it may grow in another, or be amorphous.", "method": "Plane-wave PAW DFT in our DFT code. rev-vdW-DF2 made the structures and vibrations, from starts that learned potentials proposed, and r²SCAN+rVV10, optB88-vdW and RPBE are single points on those structures. optB88-vdW is close kin to rev-vdW-DF2, so their agreement shows little, and RPBE has no dispersion, so it binds large fragments too weakly. A star marks what is adsorbed. Each fragment is alone in its cell on a clean face, where a film that grows is crowded and rough. Energies are electronic, with no zero-point energy unless they say so. The slab is Ru56Si56, with its lowest 56 atoms held, in a cell of 1.70 nm² by 27.5 Å, with a dipole correction. Its k-mesh is 2×2 shifted for structures and 3×3 for energies, which are extrapolated from a Gaussian smearing of 0.2 eV. Each energy had a search for lower electronic states. rev-vdW-DF2's also tested for a magnet, and the other methods have spin only where it found one. Wavenumbers are with the slab held still, so by the reduced mass the stretch of a bond to one of its atoms is too low, by up to about half where that atom is much the lighter. Reactants and products are each at their lowest found, and apart, from runs that aren't among those timed here. For a metal complex that any cycle doses, a whole silane, H2, O2, O3 and N2O, that is only among the forms in which it lands from the gas. Free molecules and solids were relaxed in rev-vdW-DF2 too, in cells and meshes of their own, and each method has one cutoff for them and the slab. Atoms count as bonded within 1.22 times the sum of their covalent radii plus 0.1 Å, and hollows of different stacking aren't told apart.", "search": "The learned potential PET-MAD began 18 scans and 40 guesses with the bonds half made, and refined the lowest, which it also tried at 24 other places. Another learned potential climbed from 32 copies of the lowest tops. DFT tried 4 of the lowest paths, and a lower one may exist. Moves between sites and conformers are taken to be faster than the step. One calculator jumped between all these structures, which is the likely cause of any warning on its trajectory's energy.", "known_errors": ["Against 15 barriers of small molecules on Ru, Rh, Ir and NiAl, derived from measurements (three are those of functionals that match molecular beams, one of them RPBE), the mean absolute error was 0.41 eV (46% of the mean size) in rev-vdW-DF2, 0.50 (55%) in r²SCAN+rVV10, 0.35 (39%) in optB88-vdW and 0.16 (18%) in RPBE. On average rev-vdW-DF2 put the 7 from the gas 0.56 eV (77%) too low, the 5 splittings on the surface 0.29 eV (31%) too low and the 3 recombinations 0.28 eV (22%) too high. In rev-vdW-DF2, 29 differences between them of over 0.2 eV (0.87 on average) were 58% off, and 86% had the right sign. So rev-vdW-DF2 missed our pass mark (0.2 eV and 25%, with differences under 50% off and 85% right in sign). RPBE met it. Trends between faces are barely tested. No measured case had a halogen, a precursor or a large ligand, or was on Mo or a silicide.", "In all 26 whole reactions that were checked against tabulated enthalpies (of metal halides, carbonyls and RuO₄), all four methods put the way from the gaseous precursor to the film too far uphill, by a mean 1.6 to 1.9 eV a molecule (47% to 57% of the mean size). Their spread doesn't show this error, and how it's shared among the steps is unknown.", "A random 162 steps were searched again on PET-MAD alone, about three times as hard and from another seed. In rev-vdW-DF2 its top was over 0.1 eV lower (about 14% of a typical barrier) in 24, and that much higher in 11. Only 10 of the lower ones were converged saddles that lead to the products, and those were at most 0.5 eV lower.", "As a test of the program alone, VASP made r²SCAN+rVV10 single points on the same structures for 1099 steps of smaller fragments without spin. Its barriers differed from our DFT code's by a mean 0.004 eV (0.6% of their mean size), and by at most 0.03."], "outcome": "The top is a saddle that was converged on DFT's forces, with a negative curvature along its mode. DFT relaxations from its two sides gave the structures before and after it. Those could stop at 0.05 eV/Å, so either may be a shelf and no true minimum.", "top_above_the_reactants_eV": {"rev-vdW-DF2": 0.48, "r²SCAN+rVV10": 0.49, "optB88-vdW": 0.52, "RPBE": 0.73, "range": "0.25 eV, 45% of their mean size (0.04 eV without RPBE)"}, "top_above_the_free_molecule_eV": {"rev-vdW-DF2": -0.36, "r²SCAN+rVV10": -0.51, "optB88-vdW": -0.39, "RPBE": 1.18, "range": "1.69 eV, 277% of their mean size (0.15 eV without RPBE)", "signs": "differ, but only by RPBE's"}, "reaction_energy_eV": {"rev-vdW-DF2": -1.32, "r²SCAN+rVV10": -1.39, "optB88-vdW": -1.26, "RPBE": -0.32, "range": "1.07 eV, 100% of their mean size (0.13 eV without RPBE)", "signs": "agree"}, "rates": {"about": "By transition-state theory, at kT/h over the highest in free energy of the top and the two sides, with no tunnelling, diffusion or count of equivalent paths. Where two fragments meet, a constant is per site, and is to be multiplied by both coverages. The adsorbate's atoms vibrate harmonically on a rigid slab, with imaginary modes and those under 50 cm⁻¹ raised to that, which understates the entropy of what is loosely bound.", "°C": [200, 300, 400], "forward": {"rev-vdW-DF2_zero_point_change_to_the_top_eV": -0.11, "rev-vdW-DF2_prefactor_over_the_top_at_300_°C_per_s": "1.3e+12", "log10_rate_constant_per_s": {"rev-vdW-DF2": [8.1, 8.9, 9.4], "r²SCAN+rVV10": [8.0, 8.7, 9.3], "optB88-vdW": [7.6, 8.4, 9.0], "RPBE": [5.4, 6.6, 7.5], "range": [2.7, 2.3, 1.9], "range_without_RPBE": [0.5, 0.5, 0.4]}}, "backward": {"rev-vdW-DF2_zero_point_change_to_the_top_eV": 0.01, "rev-vdW-DF2_prefactor_over_the_top_at_300_°C_per_s": "3.3e+12", "log10_rate_constant_per_s": {"rev-vdW-DF2": [-6.8, -3.4, -1.1], "r²SCAN+rVV10": [-7.6, -4.1, -1.6], "optB88-vdW": [-6.5, -3.2, -0.9], "RPBE": [1.2, 3.1, 4.5], "range": [8.8, 7.2, 6.1], "range_without_RPBE": [1.1, 0.9, 0.7]}}, "from_the_gas": {"about": "Of an ideal gas that is trapped at every collision, and then either leaves or takes this step, on 15 sites a nm².", "collisions_per_site_and_s_at_10_Pa": [5000.0, 4600.0, 4200.0], "log10_chance_per_collision": {"rev-vdW-DF2": [-1.0, -1.7, -2.2], "r²SCAN+rVV10": [-0.1, -0.6, -1.1], "optB88-vdW": [-0.8, -1.5, -2.0], "RPBE": [-17.4, -15.3, -13.7], "range": [17.3, 14.7, 12.6], "range_without_RPBE": [0.9, 1.1, 1.1]}}}, "in_rev-vdW-DF2": {"apart": {"Ru(C6H6)(chd)*": "C to 1 Ru; H to 1 Ru", "Ru(cyclo[CCHCHCHCHCH])(chd)*": "Ru to 2 Ru and 2 Si; C to 1 Ru (×2)", "H*": "H to 1 Ru"}, "along_the_path": {"before": {"eV_against_the_top_on_the_structures_mesh": -0.34, "parting_C26–H27_Å": 1.13, "bonded": "C to 1 Ru; H to 1 Ru"}, "top": {"eV_against_the_top_on_the_structures_mesh": 0.0, "parting_C26–H27_Å": 1.46, "bonded": "C to 1 Ru"}, "after": {"eV_against_the_top_on_the_structures_mesh": -0.42, "parting_C26–H27_Å": 2.48, "bonded": "C to 1 Ru"}}, "at_the_top": {"bonds_to_the_slab_Å": {"C26–Ru(s)": [2.17]}, "own_bonds_Å": {"Ru1–C2": 2.14, "Ru1–C4": 2.15, "C2–C4": 1.43, "Ru1–C6": 2.19, "C4–C6": 1.43, "C6–C8": 1.51, "C8–C11": 1.53, "Ru1–C14": 2.19, "C2–C14": 1.43, "C11–C14": 1.52, "Ru1–C16": 2.21, "Ru1–C18": 2.28, "C16–C18": 1.41, "Ru1–C20": 2.29, "C18–C20": 1.42, "Ru1–C22": 2.27, "C20–C22": 1.42, "Ru1–C24": 2.21, "C22–C24": 1.41, "Ru1–C26": 2.26, "C16–C26": 1.46, "C24–C26": 1.46, "Ru1–H27": 1.75}, "bader_charge_e": 0.19, "bader_charges_e": {"Ru1": 0.66, "C2": -0.11, "C4": -0.11, "C6": -0.1, "C8": 0.04, "C11": 0.05, "C14": -0.1, "C16": -0.09, "C18": -0.06, "C20": -0.07, "C22": -0.06, "C24": -0.09, "C26": -0.19}, "work_function_eV": {"clean": 5.13, "with_it": 3.69}, "d_band_centre_of_the_bonded_atoms_when_clean_eV": -1.32, "largest_move_of_a_slab_atom_Å": 0.15, "wavenumbers_cm-1": "711i 30 37 48 65 82 123 127 157 176 192 231 337 338 360 361 382 425 454 500 525 563 601 610 626 649 783 793 813 825 837 848 874 888 897 906 927 936 937 943 980 990 999 1000 1006 1032 1054 1095 1122 1125 1147 1160 1213 1231 1247 1294 1312 1320 1381 1391 1394 1397 1406 1427 1436 1467 1479 1625 2783 2885 2911 2926 3024 3031 3034 3040 3067 3080 3084 3092 3100", "structure_Å": "Ru1 0.00 0.00 4.07; C2 -1.45 0.43 5.59; H3 -1.49 -0.18 6.48; C4 -0.54 1.53 5.47; H5 0.15 1.79 6.28; C6 -0.48 2.13 4.17; H7 0.34 2.83 3.98; C8 -1.76 2.42 3.42; H9 -2.18 3.38 3.75; H10 -1.52 2.56 2.34; C11 -2.77 1.27 3.59; H12 -3.10 0.91 2.60; H13 -3.69 1.62 4.10; C14 -2.16 0.14 4.38; H15 -2.71 -0.81 4.35; C16 1.87 -0.06 2.89; H17 2.33 0.81 2.40; C18 2.25 -0.35 4.22; H19 3.01 0.26 4.71; C20 1.60 -1.39 4.93; H21 1.85 -1.59 5.97; C22 0.62 -2.18 4.27; H23 0.10 -2.98 4.80; C24 0.25 -1.88 2.94; H25 -0.58 -2.43 2.49; C26 0.87 -0.82 2.15; H27 -0.22 0.13 2.34; Ru(s) 0.76 -0.75 -0.01"}}, "notes": ["Ru(C6H6)(chd)* is taken as it lands from the gas, with no full bond from its Ru to the slab. A form with one may be much lower, and may be the one in which it lands on another face.", "Whatever has over nine atoms other than H is in a wider cell than the rest. Each energy is taken against its own cell's clean slab.", "In RPBE the reactant lies above the free molecule at this structure, so that method's rates here mean little."], "run_times": ["a search for a fragment's poses with the learned potential PET-MAD (139 atoms): 404 s on 16 vCPUs (AMD EPYC).", "a search for a step's saddles with the learned potential PET-MAD (139 atoms): 1,750 s on 16 vCPUs (AMD EPYC).", "rev-vdW-DF2 search for a saddle and its ends in our DFT code, with the learned potential PET-MAD choosing the steps, 2 runs (139 atoms): 1,661 to 20,686 s each on 16 vCPUs (Intel Xeon).", "rev-vdW-DF2 relaxation of a slab in our DFT code (112 atoms): 51 s on 16 vCPUs (AMD EPYC).", "rev-vdW-DF2 single point on a slab in our DFT code, with a search for lower electronic states, 2 runs (112 atoms): 35 to 478 s each on 16 vCPUs (AMD EPYC).", "r²SCAN+rVV10 single point on a slab in our DFT code, with a search for lower electronic states, 2 runs (112 to 139 atoms): 280 to 324 s each on 16 vCPUs (AMD EPYC).", "optB88-vdW single point on a slab in our DFT code, with a search for lower electronic states, 2 runs (112 to 139 atoms): 97 to 149 s each on 16 vCPUs (AMD EPYC).", "RPBE single point on a slab in our DFT code, with a search for lower electronic states, 2 runs (112 to 139 atoms): 56 to 108 s each on 16 vCPUs (AMD EPYC, Intel Xeon).", "searches for saddles and their ends with a learned potential, and not DFT (139 atoms): 38 s on one shared H100.", "a run of our DFT code that needed more memory (139 atoms): 583 s on 16 vCPUs (AMD EPYC).", "rev-vdW-DF2 single point on a slab in our DFT code, with a search for lower electronic states (139 atoms): 246 s on 32 vCPUs (AMD EPYC).", "rev-vdW-DF2 force constants of an adsorbate by finite differences in our DFT code, 5 runs (139 atoms): 1,028 to 4,001 s each on 16 vCPUs (AMD EPYC, Intel Xeon)."]}